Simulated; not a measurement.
{"formula": "AlTa7N8", "space_group": "Fm-3m", "property": "phonon-limited electrical resistivity", "method": {"name": "An attempt at harmonic phonons and their coupling to the electrons by linear response in PBEsol, with spin–orbit coupling", "program": "dft", "known_error": "In our tests on 16 heavy metals it gave 0.6 to 1.3 times the measured resistivities, and typically 0.85 times."}, "notes": ["The second relaxation has no spin–orbit coupling.", "It's in PBEsol since the DFT code's linear response in r²SCAN doesn't take spin–orbit coupling."], "structure": {"cell": {"a": 8.722}, "sites": [["Al", "4a", 0, 0, 0], ["Ta", "4b", 0.5, 0.5, 0.5], ["Ta", "24d", 0, 0.25, 0.25], ["N", "8c", 0.25, 0.25, 0.25], ["N", "24e", 0.2285, 0, 0]], "relaxed_in": "r²SCAN", "starting_structure": "an ordered model of a disordered alloy, made by putting other elements into a structure from the Materials Project or the Crystallography Open Database and relaxing it with the learned potential PET-OMat"}, "values": {"resistivity_300K_microohm_cm": null}, "ground_state": {"method": "r²SCAN", "program": "dft", "energy_above_hull_meV_per_atom": 373, "magnetic_order": "none"}, "notes_on_the_results": {"notes": ["No value is given. In PBEsol it has an imaginary harmonic phonon, of 16.6i meV at Γ. The crystal may distort, or be held by its atoms' own motion, or the functional may be wrong. Over the three modes of that frequency, N has 58% of the atoms' mean square displacement and Ta 41%. Of the mean square motion between N and its nearest neighbours (Ta and Al), 2% is along the bonds and the rest across them. The run stops at the first phonon past about 2.5i meV, so any that it hadn't reached may be more strongly imaginary. For the linear response, the crystal was first relaxed again in PBEsol, where its volume is 1.3% smaller."]}, "run_times": {"this_property": ["PBEsol single point, 2 runs (16 atoms): 6 s (4×4×4 k-mesh) and 8 s (8×8×8 k-mesh) on 4 vCPUs (AMD EPYC).", "PBEsol relaxation (16 atoms, 6×6×6 k-mesh, 6 steps): 9 s on 4 vCPUs (AMD EPYC).", "PBEsol relaxation (16 atoms, 8×8×8 k-mesh, 4 steps): 7 s on 16 vCPUs (AMD EPYC).", "PBEsol+SOC DFPT electron–phonon coupling with its ground state, Boltzmann resistivity and Eliashberg equations, stopped early after an imaginary phonon (16 atoms, 6×6×6 k-mesh, 2×2×2 q-mesh): 3.8 min on 60 vCPUs (Intel Xeon).", "Together these used 3.8 vCPU-hours."]}}